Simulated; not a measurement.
{"formula": "RbClO4", "space_group": "Pnma", "property": "electronic permittivity and Born charges", "method": {"name": "HSE06 perturbation theory, with the ions held, on the structure from r²SCAN", "program": "dft", "known_error": "In our tests of HSE06 on 19 crystals without moments, the electronic permittivity was typically 2% from the measured one, and at worst 35% too low."}, "notes": ["The indices and the reflectance, at normal incidence, hold well below the gap and above the vibrations, and the polarisability is by Clausius and Mossotti's relation. A single permittivity is a mean over directions, and the single index and the reflectance follow from the mean electronic permittivity. The principal indices are listed lowest first, and the birefringence is their spread.", "Tensors have x along a and y in the plane of a and b, and a Born tensor is that of the atom at its site's listed position, with a row for each direction of the field. An element's sites are numbered in the structure's order.", "The structure's stability wasn't tested in HSE06.", "The remaining notes are on the crystal's structure and ground state.", "The gap in r²SCAN is typically 20 to 30% too narrow, by our tests."], "values": {"electronic_permittivity": 2.14, "refractive_index": 1.46, "principal_refractive_indices": [1.462, 1.463, 1.465], "birefringence": 0.003, "reflectance_below_the_gap": 0.035, "electronic_polarisability_Å3_per_formula_unit": 6.58, "electronic_permittivity_tensor": [[2.14, 0, 0], [0, 2.15, 0], [0, 0, 2.14]], "born_charges_e": [{"site": "Rb", "mean": 1.28, "tensor": [[1.3, 0, -0.1], [0, 1.26, 0], [-0.09, 0, 1.27]]}, {"site": "Cl", "mean": 3.25, "tensor": [[3.19, 0, 0.14], [0, 3.34, 0], [-0.02, 0, 3.23]]}, {"site": "O1", "mean": -1.12, "tensor": [[-1.3, 0, 0.5], [0, -0.8, 0], [0.56, 0, -1.26]]}, {"site": "O2", "mean": -1.09, "tensor": [[-1.59, 0, 0.49], [0, -0.73, 0], [0.48, 0, -0.95]]}, {"site": "O3", "mean": -1.16, "tensor": [[-0.8, 0.06, -0.08], [0.05, -1.54, 0.52], [-0.03, 0.5, -1.15]]}]}, "measured": ["Measured: refractive index 1.4701 (at 589 nm)."], "structure": {"cell": {"a": 9.263, "b": 5.772, "c": 7.482}, "sites": [["Rb", "4c", 0.182, 0.25, 0.1608], ["Cl", "4c", 0.0685, 0.25, 0.6901], ["O", "4c", 0.1859, 0.25, 0.5623], ["O", "4c", 0.4312, 0.25, 0.9005], ["O", "8d", 0.0799, 0.0455, 0.8028]], "relaxed_in": "r²SCAN", "starting_structure": "a measured one from the Crystallography Open Database"}, "ground_state": {"method": "r²SCAN", "program": "dft", "energy_above_hull_meV_per_atom": 19, "magnetic_order": "none"}, "run_times": {"this_property": ["HSE06 single point (24 atoms, 8 k-points): 8 s on 16 vCPUs (AMD EPYC).", "HSE06 DFPT permittivity and Born charges with their ground state (24 atoms, 8 k-points, further k-points of its own for the field's response): 65 s on 16 vCPUs (AMD EPYC).", "Together these used 19 vCPU-minutes."]}}